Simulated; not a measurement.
{"material": "amorphous SiO₂/largely crystalline HfO₂ with an oxide layer of 75% Eu and 25% U", "family": "dipole layers between amorphous silica and largely crystalline hafnia", "design": {"dopant": "Eu", "codopant": "U", "share": 25}, "added_cations_1e14_per_cm2": {"Eu": 5.44, "U": 1.81}, "method": "Learned potentials made this structure. NEP89 quenched the two films, and PET-MAD relaxed them, and then, with every mass set to 25 u, melted the middle of the stack at 5000 K, held it at 3200 K for 4.5 ps, cooled it to 1400 K in 9 ps and then to 100 K, and relaxed it. r²SCAN in VASP at 420 eV (PAW, Γ point, dipole correction) then relaxed it for up to 12 steps, towards 0.12 eV/Å. Atoms tagged 0 stayed where the potentials put them, and those tagged 2 moved as one body. A threshold shift is the vacuum step of a blank, which is the same stack with a layer of HfO₂, less this stack's. The learned potential is poor for open 4f shells, so it melted Y in place of Eu, and only the DFT relaxation tells the two apart. There Eu is trivalent, with its 4f electrons held in the core, so their levels are left out of the gap. Our DFT code has no PAW file of Eu, Gd or Yb with 4f in the core, so VASP calculated these cells. The undoped ones are our DFT code's.", "check_against_measurements": "This method missed its check: for six elements, differences between mean shifts were 0.32 V off, where 0.25 was allowed and predicting no change gives 0.44. That supports a large change's direction, and not its size. The other quantities are unchecked. No measured shift was compared for Eu. No measured shift was compared for U.", "limits": "There is no silicon channel, gate metal or fixed charge, and the layer was put at the interface by hand. The potentials have no explicit long-range electrostatics. PET-MAD's energies favour large dipoles more than r²SCAN's do, so it probably exaggerates differences between layers. The slab's free faces can set its gap. The melt's height is fixed by an assumed volume for each oxide, which the added thickness mostly repeats.", "note": "This is one small glass. Its step scatters from glass to glass by 0.6 to 1.2 V, depending on the layer, so only the mean of many is a prediction. A state's shares are of its weight inside VASP's PAW spheres, and another division would give other shares.", "zero_of_the_shifts": "The blank only adds HfO₂ to HfO₂, which should shift nothing, yet its vacuum step lies 0.26 ± 0.05 V from that of the stack with no layer, for an unknown cause. So the zero of these shifts is unsure by about that much, and those from the blank were mostly more negative than the measured ones.", "threshold_shift_of_all_cells_V": {"mean": -0.337, "standard_error": 0.071, "cells": 123, "mean_from_the_stack_with_no_layer": -0.099}, "r2SCAN": {"vacuum_step_hafnia_less_silica_eV": -1.693, "slab_gap_eV": 1.077, "highest_filled_state_shares": {"Si": 0.01, "O": 0.97, "Hf": 0.0, "Eu": 0.02, "U": 0.01}, "lowest_empty_state_shares": {"Si": 0.0, "O": 0.02, "Hf": 0.0, "Eu": 0.0, "U": 0.98}, "threshold_shift_V": 0.32, "largest_force_left_eV_per_angstrom": 0.187, "dopants": {"Eu": {"effective_coordination_number": 5.05, "oxygen_bond_angstrom": 2.297, "share_of_its_oxygens_on_Si": 0.54, "share_of_its_oxygens_on_Hf": 0.46}, "U": {"effective_coordination_number": 4.15, "oxygen_bond_angstrom": 1.999, "share_of_its_oxygens_on_Si": 0.3, "share_of_its_oxygens_on_Hf": 0.5}}, "Si_O_Si_bridges": 40, "oxygens_on_one_Si": 16, "O_O_bonds": 0}, "structure_from_the_learned_potentials": {"cell_angstrom": [10.5, 10.5, 30.0], "elements": "Si Si Si O Si O Si O O O O Si Si Si Si O O Si O Si Si O O Si O Si O O Si O O Si O Si O Si Si O Si Si Si O O O O O O O O Si O O O O Si O O O O O O O O O O O O O O O O O O Hf Hf O O O O O O O O O Hf O O O O O O O O Hf O O O Hf O Hf O O Hf O Hf Hf Hf O O O Hf O O Hf Hf O O Hf O O Hf Hf O O O Hf Hf O O Hf Hf O Hf O O O O Hf Hf O O Hf O O O Eu O O O Eu O O O O O O O Eu O U Eu O Eu O Eu U O", "tags": "10111100011101110101110110100110100001000111000001010100100100000101011121111211211122212221211122121122112222222211222211212111121121211212122111111111111111111111111", "positions_angstrom": [[0.963, 8.651, 12.148], [4.583, 10.281, 6.369], [4.55, 6.495, 10.689], [10.136, 1.345, 14.509], [6.976, 9.114, 13.57], [8.205, 4.056, 10.348], [7.96, 3.932, 8.755], [3.571, 0.845, 5.612], [2.392, 4.998, 7.874], [5.245, 2.832, 11.67], [5.734, 7.269, 9.785], [8.872, 5.216, 11.296], [2.43, 1.911, 6.128], [3.472, 0.18, 11.464], [4.404, 3.506, 10.446], [2.883, 0.809, 10.084], [4.439, 0.126, 7.972], [4.464, 2.54, 13.058], [9.932, 1.533, 7.628], [7.875, 4.897, 14.173], [10.153, 3.016, 14.588], [4.428, 6.922, 12.206], [4.771, 2.489, 9.15], [9.629, 10.314, 14.273], [2.868, 3.715, 10.822], [3.667, 1.329, 8.774], [3.066, 6.632, 10.002], [2.744, 3.464, 5.7], [8.448, 7.494, 6.926], [7.294, 8.868, 12.047], [4.888, 10.047, 11.077], [3.612, 7.319, 6.656], [1.58, 7.354, 12.903], [7.721, 10.218, 6.188], [0.664, 5.128, 6.008], [2.115, 6.365, 8.705], [6.062, 6.389, 8.395], [0.833, 3.699, 13.841], [2.249, 4.91, 6.249], [8.604, 1.15, 8.481], [9.87, 1.815, 6.024], [3.588, 3.8, 13.62], [8.618, 3.451, 14.233], [8.737, 6.628, 10.417], [9.361, 3.34, 5.686], [0.924, 1.578, 5.559], [7.606, 2.42, 8.296], [9.434, 7.773, 8.204], [8.337, 8.736, 5.886], [9.996, 7.322, 9.682], [4.711, 6.505, 7.535], [5.047, 4.997, 10.294], [7.852, 10.403, 7.8], [7.981, 10.374, 14.083], [9.651, 4.77, 6.43], [9.295, 4.494, 8.003], [0.639, 6.276, 9.269], [6.132, 10.405, 5.843], [3.072, 6.178, 5.6], [10.395, 4.962, 11.584], [4.128, 8.732, 6.07], [7.008, 7.414, 7.62], [8.808, 6.131, 6.096], [6.715, 4.896, 8.384], [2.352, 7.602, 7.666], [10.345, 3.214, 16.219], [8.712, 0.802, 5.444], [0.203, 8.404, 10.707], [2.51, 1.845, 7.755], [8.518, 0.602, 9.983], [7.99, 5.428, 12.651], [6.32, 4.99, 14.66], [8.72, 1.537, 24.482], [2.835, 6.561, 20.362], [8.836, 10.376, 20.373], [2.177, 4.562, 19.817], [4.269, 6.759, 18.971], [8.69, 3.288, 22.528], [7.971, 7.802, 17.147], [5.394, 0.184, 17.869], [1.036, 8.523, 24.556], [4.586, 8.716, 20.865], [10.381, 3.239, 18.735], [6.761, 7.105, 19.561], [4.845, 5.025, 23.012], [8.724, 8.529, 24.492], [8.688, 10.276, 22.536], [5.864, 5.196, 17.253], [5.965, 3.278, 22.716], [3.475, 1.53, 24.494], [8.693, 6.787, 22.526], [4.871, 1.475, 20.93], [0.72, 6.782, 22.726], [9.171, 3.324, 20.337], [7.626, 4.61, 19.896], [5.014, 3.205, 19.009], [3.476, 8.52, 24.482], [7.434, 6.778, 24.108], [5.328, 8.012, 17.115], [10.1, 5.033, 23.013], [5.551, 2.307, 14.24], [8.544, 5.841, 15.373], [7.429, 3.283, 24.108], [3.441, 6.759, 22.534], [5.568, 8.649, 19.036], [2.932, 9.898, 20.542], [10.1, 8.528, 23.025], [3.435, 10.282, 22.537], [3.436, 3.27, 22.528], [3.474, 5.016, 24.488], [10.101, 1.531, 23.02], [1.034, 1.531, 24.55], [1.031, 5.031, 24.546], [7.432, 10.28, 24.116], [3.173, 0.288, 17.266], [10.085, 5.037, 20.918], [0.713, 3.281, 22.73], [2.185, 10.276, 24.125], [6.285, 8.526, 24.54], [0.714, 10.278, 22.742], [3.487, 3.055, 20.339], [1.069, 4.904, 18.087], [6.28, 5.029, 24.537], [9.847, 9.612, 15.727], [8.721, 5.037, 24.479], [3.298, 7.294, 17.098], [6.049, 1.412, 19.309], [9.979, 1.484, 20.958], [9.862, 6.072, 18.075], [2.184, 6.773, 24.119], [6.37, 6.692, 15.911], [7.926, 1.871, 19.51], [4.844, 1.53, 23.018], [9.611, 8.615, 20.818], [6.282, 1.536, 24.541], [2.712, 1.298, 19.561], [4.09, 1.757, 16.324], [4.852, 8.524, 23.015], [5.855, 5.252, 19.241], [5.96, 10.28, 22.732], [6.894, 10.01, 19.889], [2.184, 3.277, 24.117], [5.966, 6.775, 22.717], [4.52, 5.004, 20.867], [9.638, 10.331, 18.506], [6.075, 0.776, 15.556], [0.892, 7.122, 15.95], [3.425, 9.251, 18.659], [2.671, 5.049, 16.88], [6.804, 9.656, 10.216], [3.018, 9.14, 16.071], [5.489, 9.626, 14.08], [7.276, 7.873, 14.544], [1.272, 1.004, 17.192], [1.793, 6.799, 18.586], [3.542, 1.209, 12.731], [7.984, 1.48, 16.74], [3.651, 8.188, 13.76], [2.381, 9.546, 12.019], [9.86, 1.398, 17.243], [8.849, 6.666, 20.153], [1.902, 8.314, 20.805], [1.835, 4.875, 12.367], [4.252, 6.649, 15.319], [4.359, 4.042, 15.649], [9.655, 7.467, 16.43], [10.425, 9.52, 13.106]]}, "structure_after_r2SCAN": {"cell_angstrom": [10.5, 10.5, 30.0], "elements": "Si Si Si O Si O Si O O O O Si Si Si Si O O Si O Si Si O O Si O Si O O Si O O Si O Si O Si Si O Si Si Si O O O O O O O O Si O O O O Si O O O O O O O O O O O O O O O O O O Hf Hf O O O O O O O O O Hf O O O O O O O O Hf O O O Hf O Hf O O Hf O Hf Hf Hf O O O Hf O O Hf Hf O O Hf O O Hf Hf O O O Hf Hf O O Hf Hf O Hf O O O O Hf Hf O O Hf O O O Eu O O O Eu O O O O O O O Eu O U Eu O Eu O Eu U O", "tags": "10111100011101110101110110100110100001000111000001010100100100000101011121111211211122212221211122121122112222222211222211212111121121211212122111111111111111111111111", "positions_angstrom": [[1.019, 8.47, 12.076], [4.583, 10.281, 6.369], [4.552, 6.392, 10.706], [10.116, 0.959, 14.61], [7.009, 8.733, 13.514], [8.244, 3.959, 10.335], [7.96, 3.932, 8.755], [3.571, 0.845, 5.612], [2.392, 4.998, 7.874], [5.264, 2.667, 11.678], [5.727, 7.188, 9.809], [8.922, 5.108, 11.263], [2.43, 1.911, 6.128], [3.502, -0.01, 11.401], [4.434, 3.416, 10.485], [2.916, 0.729, 10.077], [4.439, 0.126, 7.972], [4.508, 2.266, 13.05], [9.932, 1.533, 7.628], [7.949, 4.542, 14.076], [10.163, 2.635, 14.562], [4.445, 6.726, 12.25], [4.771, 2.489, 9.15], [9.663, 9.934, 14.25], [2.893, 3.592, 10.843], [3.667, 1.329, 8.774], [3.08, 6.581, 10.005], [2.744, 3.464, 5.7], [8.448, 7.494, 6.926], [7.324, 8.593, 11.983], [4.93, 9.897, 11.008], [3.612, 7.319, 6.656], [1.58, 7.176, 12.874], [7.721, 10.218, 6.188], [0.664, 5.128, 6.008], [2.115, 6.365, 8.705], [6.062, 6.389, 8.395], [0.821, 3.287, 13.76], [2.249, 4.91, 6.249], [8.604, 1.15, 8.481], [9.87, 1.815, 6.024], [3.636, 3.495, 13.667], [8.641, 3.078, 14.169], [8.753, 6.521, 10.393], [9.361, 3.34, 5.686], [0.924, 1.578, 5.559], [7.606, 2.42, 8.296], [9.434, 7.773, 8.204], [8.337, 8.736, 5.886], [9.993, 7.242, 9.648], [4.711, 6.505, 7.535], [5.069, 4.9, 10.355], [7.852, 10.403, 7.8], [8.026, 9.97, 14.082], [9.651, 4.77, 6.43], [9.295, 4.494, 8.003], [0.631, 6.212, 9.222], [6.132, 10.405, 5.843], [3.072, 6.178, 5.6], [10.444, 4.901, 11.583], [4.128, 8.732, 6.07], [7.008, 7.414, 7.62], [8.808, 6.131, 6.096], [6.715, 4.896, 8.384], [2.352, 7.602, 7.666], [10.375, 2.819, 16.194], [8.712, 0.802, 5.444], [0.228, 8.303, 10.655], [2.51, 1.845, 7.755], [8.56, 0.585, 9.979], [8.034, 5.196, 12.618], [6.418, 4.63, 14.601], [9.084, 0.908, 24.38], [3.137, 5.901, 20.323], [9.156, 9.8, 20.28], [2.496, 3.915, 19.751], [4.511, 6.158, 18.92], [9.054, 2.659, 22.425], [8.112, 7.284, 17.074], [5.544, -0.356, 17.858], [1.4, 7.894, 24.453], [4.908, 8.13, 20.795], [10.622, 2.624, 18.664], [7.006, 6.506, 19.49], [5.209, 4.397, 22.91], [9.088, 7.901, 24.389], [9.052, 9.648, 22.433], [6.12, 4.735, 17.192], [6.329, 2.65, 22.613], [3.839, 0.901, 24.392], [9.057, 6.159, 22.424], [5.19, 0.882, 20.828], [1.084, 6.153, 22.624], [9.453, 2.716, 20.293], [7.913, 3.989, 19.805], [5.339, 2.608, 18.907], [3.84, 7.892, 24.38], [7.798, 6.15, 24.006], [5.472, 7.548, 17.091], [10.464, 4.405, 22.911], [5.591, 1.941, 14.221], [8.74, 5.474, 15.222], [7.793, 2.654, 24.006], [3.805, 6.13, 22.432], [5.843, 8.065, 18.991], [3.219, 9.253, 20.497], [10.464, 7.9, 22.923], [3.799, 9.654, 22.435], [3.8, 2.641, 22.426], [3.838, 4.388, 24.386], [10.465, 0.902, 22.918], [1.398, 0.903, 24.448], [1.395, 4.402, 24.444], [7.796, 9.652, 24.014], [3.339, -0.146, 17.379], [10.43, 4.417, 20.805], [1.077, 2.652, 22.627], [2.549, 9.648, 24.023], [6.649, 7.898, 24.437], [1.078, 9.65, 22.64], [3.833, 2.459, 20.245], [1.274, 4.35, 18.099], [6.644, 4.401, 24.435], [9.942, 9.13, 15.643], [9.085, 4.409, 24.377], [3.43, 6.896, 17.146], [6.371, 0.815, 19.22], [10.334, 0.869, 20.879], [10.096, 5.584, 17.938], [2.548, 6.144, 24.017], [6.44, 6.287, 15.85], [8.231, 1.241, 19.585], [5.208, 0.902, 22.916], [9.97, 8.054, 20.725], [6.646, 0.907, 24.439], [3.03, 0.673, 19.422], [4.208, 1.28, 16.374], [5.216, 7.896, 22.913], [6.153, 4.669, 19.152], [6.324, 9.651, 22.629], [7.217, 9.399, 19.748], [2.548, 2.648, 24.014], [6.33, 6.146, 22.615], [4.844, 4.362, 20.782], [9.911, 9.81, 18.406], [6.189, 0.367, 15.544], [1.097, 6.677, 15.92], [3.631, 8.625, 18.621], [2.752, 4.474, 16.868], [6.886, 9.55, 10.14], [3.13, 8.706, 16.142], [5.538, 9.272, 14.038], [7.301, 7.477, 14.48], [1.439, 0.548, 17.062], [2.001, 6.213, 18.639], [3.574, 0.961, 12.711], [8.1, 0.998, 16.864], [3.614, 7.927, 13.855], [2.428, 9.339, 11.936], [10.04, 0.929, 17.176], [9.14, 6.099, 20.058], [2.249, 7.67, 20.815], [1.882, 4.683, 12.443], [4.319, 6.234, 15.378], [4.494, 3.593, 15.699], [9.815, 6.974, 16.336], [10.479, 9.32, 13.024]]}, "run_times": ["melt and quench of 2 cells with the learned potential PET-MAD, 64 runs (167 atoms): 3,577 to 6,317 s each on 4 vCPUs (AMD EPYC, Intel Xeon).", "r²SCAN relaxation in VASP, 128 runs (167 atoms): 1,064 to 16,756 s each on 16 vCPUs (AMD EPYC, Intel Xeon).", "HSE06 single point in VASP, 4 runs (167 atoms): 1,799 to 2,546 s each on 16 vCPUs (AMD EPYC)."]}